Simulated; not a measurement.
{"formula": "DyAl3", "space_group": "R-3m", "property": "optical response and colour of a metal", "method": {"name": "r²SCAN", "program": "our DFT code", "known_error": "In our tests on 21 metals, its reflectance near 633 nm missed the measured one by 4 percentage points in the median, but by 19 to 28 in copper, TiN and AuAl₂, and in an earlier test by 38 in VN."}, "notes": ["The spectrum is that of independent particles, without local fields or spin–orbit coupling. The free electrons' damping isn't calculated, but taken as 0.1 eV. The transitions between bands are smeared by 0.1 eV, and their lifetimes, which would smooth peaks and dips, are left out.", "A reflectance is a flat surface's at normal incidence, and the colour is that of its mirror reflection in daylight. They and ε are means over polarisations. The film is free-standing and has that mean ε, and the sunlight is AM1.5G. The sphere is far smaller than the wavelength, and a value for a range is a mean over photon energy.", "The 4f electrons of Dy are held in the core, so every transition from or to them is missing.", "The lowest plasmon is taken as the first energy at which ε₁ rises through zero with an ε₂ under 2, or under 5 if that zero is sharp. The strongest peak of energy loss can lie far higher. Over 8 eV ε₁ often grazes zero, so the plasmon can be many eV wide, and another zero could have counted. Its energy hasn't been tested against measurement.", "The remaining notes are on the crystal's structure and ground state.", "Dy is calculated as trivalent, with its 4f electrons held in the core, so their moment and levels are left out. Its PAW file is pslibrary's, regenerated with an added f projector that was set by agreement with VASP."], "structure": {"cell": {"a": 6.154, "c": 21.04}, "sites": [["Dy", "3a", 0, 0, 0], ["Dy", "6c", 0, 0, 0.218], ["Al", "9e", 0.5, 0, 0], ["Al", "18h", 0.1468, 0.8532, 0.5564]], "relaxed_in": "r²SCAN", "starting_structure": "a calculated one from the Materials Project"}, "values": {"unscreened_plasma_energy_of_free_electrons_eV": 4.27, "polarisation_of_plasmon_and_onset": "none, as they are those of the mean ε", "lowest_plasmon_eV": 15.04, "interband_onset_eV": null, "reflectance_percent": {"450 nm": 63, "550 nm": 59, "633 nm": 58, "650 nm": 58}, "permittivity_at_633_nm": {"ε1": 2.7, "ε2": 28}, "interband_ε2": {"0.5 eV": 57, "0.75 eV": 37, "1 eV": 30, "1.25 eV": 32, "1.5 eV": 33, "2 eV": 28, "3 eV": 19, "5 eV": 7.3}, "colour_CIELAB": {"L*": 81, "a*": 0, "b*": -3, "C*": 3}, "sunlight_absorbed_by_an_opaque_piece_percent": 39, "daylight_through_a_10_nm_film_percent": 14, "width_of_hyperbolic_range_eV": 0.0, "absorption_of_a_small_sphere_in_water_um2_per_um3": {"400 to 700 nm": 10, "700 to 1350 nm": 4.2}, "mean_interband_ε2_from_800_to_2500_nm": 35}, "ground_state": {"method": "r²SCAN", "program": "our DFT code", "energy_above_hull_meV_per_atom": 0, "magnetic_order_without_4f_moments": "none"}, "notes_on_the_results": {"notes": ["The free electrons' plasma energy is 4.27 eV (4.2 across c and 4.4 along c). The mean ε₁ first rises through zero at 1.00 eV, but with an ε₂ of 32 that is too damped to count as a plasmon. The lowest zero that is sharp, or has little loss, is the plasmon at 15.04 eV.", "The mean ε₂ of the transitions between bands is already over 1 at 0.3 eV, the lowest energy that is looked at, so no onset is given. A clear window, in which it stays under 1 just above the plasmon, is looked for only where the plasmon lies under 5 eV.", "The absorption of a small sphere of it in water has no strong, clear peak between 0.5 and 5 eV, but rises to 61 μm² per μm³ by 5 eV. The sphere's plasmon needs ε₁ near −3.5 and a small ε₂.", "From 0.94 eV to 1.27 eV, ε₁ is negative for one polarisation and positive for another, and that is the widest of several such stretches. But to count as hyperbolic it has to be larger in size than ε₂ in both, and no such range is 0.05 eV wide. Within that stretch it comes nearest at 1.03 eV, where ε is 4.9 + 30i across c and −5.3 + 34i along c."]}, "run_times": {"this_property": ["Our DFT code, r²SCAN single point with independent-particle optics (12 atoms, 245 k-points, 82 empty bands): 7.3 min on 4 vCPUs (AMD EPYC)."]}}